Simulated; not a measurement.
{"formula": "La8RhPd2", "space_group": "C2/m", "property": "electric field gradients and quadrupole couplings", "method": {"name": "r²SCAN", "program": "our DFT code", "known_error": "These runs use our DFT code's usual PAW data, as the ground state did."}, "notes": ["The gradients are for atoms at rest. Vzz is the tensor's principal value of largest size. A coupling is the size of eQVzz/h, for the isotope's tabulated quadrupole moment Q (Stone, IAEA, INDC(NDS)-0833, 2021). A site's number counts its element's sites in the structure's order.", "The gradients are those of the magnetic state, whose order, uneven filling of the orbitals or slight distortion can give a site a gradient or an asymmetry that the structure's symmetry forbids. Where it makes a site's atoms differ, the largest is given. An NQR line leaves out the hyperfine field of that order, which would split it.", "The remaining notes are on the crystal's structure and ground state.", "r²SCAN can give a metal moments that are too large, or that the real one lacks, and can choose the wrong order."], "caution": "Some of these results are doubtful; see the notes after them.", "structure": {"cell": {"a": 19.169, "b": 4.015, "c": 9.339, "beta": 94.22}, "sites": [["La", "4i", 0.0946, 0, 0.5351], ["La", "4i", 0.1571, 0, 0.9799], ["La", "4i", 0.2786, 0, 0.6652], ["La", "4i", 0.4907, 0, 0.793], ["Rh", "2a", 0, 0, 0], ["Pd", "4i", 0.3313, 0, 0.2605]], "relaxed_in": "r²SCAN", "starting_structure": "a guess, made by putting other elements into a known structure and scaling its cell"}, "values": {"sites": {"La1": {"Vzz_1e21_V_per_m2": 9.91, "asymmetry": 0.28, "Vzz_axis": "at 84° to its shortest bond (to Pd)", "isotope": "139La", "quadrupole_coupling_size_MHz": 49.4, "highest_NQR_line_MHz": 10.5}, "La2": {"Vzz_1e21_V_per_m2": -1.61, "asymmetry": 0.08, "Vzz_axis": "at 17° to its shortest bond (to Rh)", "isotope": "139La", "quadrupole_coupling_size_MHz": 8.04, "highest_NQR_line_MHz": 1.72}, "La3": {"Vzz_1e21_V_per_m2": 4.27, "asymmetry": 0.65, "Vzz_axis": "at 88° to its shortest bond (to Pd)", "isotope": "139La", "quadrupole_coupling_size_MHz": 21.3, "highest_NQR_line_MHz": 4.36}, "La4": {"Vzz_1e21_V_per_m2": -4.59, "asymmetry": 0.49, "Vzz_axis": "along a", "isotope": "139La", "quadrupole_coupling_size_MHz": 22.8, "highest_NQR_line_MHz": 4.77}, "Rh": {"Vzz_1e21_V_per_m2": -9.74, "asymmetry": 0.39}, "Pd": {"Vzz_1e21_V_per_m2": 9.39, "asymmetry": 0.42, "isotope": "105Pd", "quadrupole_coupling_size_MHz": 150, "highest_NQR_line_MHz": 43.6}}}, "ground_state": {"method": "r²SCAN", "program": "our DFT code", "energy_above_hull_meV_per_atom": 36, "magnetic_order": "ferromagnetic", "kind_of_order_is_decided_in_this_method": false}, "notes_on_the_results": {"notes": ["The gradient at Pd is what is left of large parts that cancel. In our repeats of gradients over 0.3 × 10²¹ V/m² that passed our other checks, our DFT code's and VASP's sizes differed by over a quarter at 3 of 36 sites of Pd.", "At Rh and Pd, a coarser mesh of k-points may change the gradient by up to a quarter, or by 0.04 × 10²¹ V/m² where it is small.", "The remaining notes are on the crystal's structure and ground state.", "The magnetic order is undecided, since the lowest states are too close to rank with confidence."]}, "run_times": {"this_property": ["Our DFT code, r²SCAN single point with electric field gradients (11 atoms, 576 k-points, spin-polarised): 9.3 min on 16 vCPUs (Intel Xeon).", "Our DFT code, r²SCAN single point with electric field gradients on a coarser k-mesh as a check (11 atoms, 270 k-points, spin-polarised): 4.7 min on 16 vCPUs (Intel Xeon).", "Together these used 3.7 vCPU-hours."]}}